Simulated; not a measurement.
{"formula": "Ta2Mo", "space_group": "Cmcm", "property": "relaxed structure and formation energy", "method": {"name": "r²SCAN", "program": "dft", "known_error": "On alloys and other crystals with few anions or none in our tests, it missed measured formation enthalpies by 0.05 eV per atom and volumes by 1.5% on average. Its competing phases and elements may have used any of our builds. Put on one zero, their energies agreed within 0.13 meV per atom in nine of ten, but about one magnetic run in fifty ended in another state."}, "notes": ["A learned potential took the relaxation's first steps, and DFT finished it. No distortion of lower symmetry was looked for, except any that an order of spins or orbitals brings, so the crystal may be unstable against one.", "The values with spin–orbit coupling rest on a further run, with no atom moved. All the others leave it out.", "The hull is built from a list of measured and predicted phases of these elements, in the same method. Most of those were relaxed by a learned potential and then loosely by DFT, which in a few left the potential's cell as it was.", "In our tests the cohesive energies of 22 transition metals missed by 0.4 eV per atom on average, and a compound carries its elements' errors in proportion.", "The states at the Fermi level are averaged over about 0.1 eV.", "A label such as Ta1 counts that element's sites, in the structure's order.", "The formation energy is relative to bcc Ta and bcc Mo."], "structure": {"cell": {"a": 3.239, "b": 13.642, "c": 4.648}, "sites": [["Ta", "4c", 0, 0.0797, 0.25], ["Ta", "4c", 0, 0.7569, 0.25], ["Mo", "4c", 0, 0.416, 0.25]], "relaxed_in": "r²SCAN", "before_relaxation": {"source": "a calculated one from the Alexandria database", "space_group": "Cmcm", "cell": {"a": 3.259, "b": 13.719, "c": 4.646}, "sites": [["Ta", "4c", 0, 0.0799, 0.25], ["Ta", "4c", 0, 0.7562, 0.25], ["Mo", "4c", 0, 0.4163, 0.25]]}}, "values": {"formation_energy_eV_per_atom": -0.153, "energy_above_hull_meV_per_atom": 5, "cohesive_energy_eV_per_atom": 7.33, "band_gap_eV": 0.0, "states_at_fermi_level_per_eV_per_atom": 0.76, "unenhanced_sommerfeld_coefficient_mJ_per_K2_per_mol_of_atoms": 1.79, "density_g_per_cm3": 14.81, "volume_Å3_per_atom": 17.11, "magnetic_order": "none", "formation_energy_with_spin_orbit_eV_per_atom": -0.158, "band_gap_with_spin_orbit_eV": 0.0, "states_at_fermi_level_with_spin_orbit_per_eV_per_atom": 0.77, "dimensions_of_bonding": 3, "is_polar": false, "nearest_neighbours_Å": {"Ta–Mo": 2.71}, "neighbours": {"Ta1": "6 Mo (2 at 2.76 and 4 at 2.83 Å) and 8 Ta at 2.91 to 3.24 Å", "Ta2": "4 Mo (2 at 2.71 and 2 at 3.31 Å) and 10 Ta at 2.84 to 3.24 Å", "Mo": "10 Ta (8 at 2.71 to 2.83 and 2 at 3.31 Å) and 4 Mo (2 at 3.24 and 2 at 3.26 Å)"}, "lowest_mixture_of_other_formulas": [{"formula": "Ta5Mo3", "space_group": "P4/mmm", "share_of_atoms": 0.533, "formation_energy_eV_per_atom": -0.17, "structure_is_from": "OQMD"}, {"formula": "Ta5Mo2", "space_group": "C2/m", "share_of_atoms": 0.467, "formation_energy_eV_per_atom": -0.141, "structure_is_from": "Alexandria"}], "energy_above_that_mixture_meV_per_atom": 4}, "notes_on_the_results": {"notes": ["The crystal lies 5 meV per atom above another structure of this formula, one from Alexandria in space group I4/mmm. That structure has a formation energy of −0.158 eV per atom and 17.1 Å³ per atom, and is listed with 3 atoms in its primitive cell. On its own mesh of k-points, that structure's gap is zero in r²SCAN.", "No lower state came from starting with parallel or opposed spins."]}, "run_times": {"relaxation_and_ground_state": ["The learned potential PET-MAD, first guess at the structure, which DFT may not use (6 atoms): 13 s on 4 vCPUs (AMD EPYC).", "r²SCAN single point, 17 runs: from 8 s (6 atoms, 400 k-points, light settings) to 29 s (12 atoms, 200 k-points, spin-polarised, light settings) on 4 vCPUs (AMD EPYC), summing to 4.6 min.", "r²SCAN single point, 2 runs (12 atoms, spin-polarised, light settings): 13 s (200 k-points) and 15 s (192 k-points) on 16 vCPUs (AMD EPYC).", "r²SCAN relaxation (6 atoms, 360 k-points, 6 steps): 16 s on 4 vCPUs (AMD EPYC).", "r²SCAN relaxation (6 atoms, 900 k-points, 4 steps): 13 s on 16 vCPUs (AMD EPYC).", "r²SCAN single point with band energies (6 atoms, 450 k-points, bands at 358 k-points): 8 s on 16 vCPUs (AMD EPYC).", "r²SCAN single point with density of states (6 atoms, 300 k-points, 2,400-point k-mesh for the density of states): 10 s on 16 vCPUs (AMD EPYC).", "r²SCAN+SOC single point with density of states (6 atoms, 300 k-points, 2,400-point k-mesh for the density of states): 23 s on 16 vCPUs (AMD EPYC).", "Together these used 42 vCPU-minutes."]}}